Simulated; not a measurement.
{"formula": "LiCa2SiN3", "space_group": "P2_1/c", "property": "electronic permittivity and Born charges", "method": {"name": "HSE06 perturbation theory, with the ions held, on the structure from r²SCAN", "program": "dft", "known_error": "In our tests of HSE06 on 19 crystals without moments, the electronic permittivity was typically 2% from the measured one, and at worst 35% too low."}, "notes": ["The indices and the reflectance, at normal incidence, hold well below the gap and above the vibrations, and the polarisability is by Clausius and Mossotti's relation. A single permittivity is a mean over directions, and the single index and the reflectance follow from the mean electronic permittivity. The principal indices are listed lowest first, and the birefringence is their spread.", "Tensors have x along a and y in the plane of a and b, and a Born tensor is that of the atom at its site's listed position, with a row for each direction of the field. An element's sites are numbered in the structure's order.", "The structure's stability wasn't tested in HSE06.", "The remaining notes are on the crystal's structure and ground state.", "The gap in r²SCAN is typically 20 to 30% too narrow, by our tests."], "caution": "Some of these results are doubtful; see the notes after them.", "values": {"electronic_permittivity": 4.49, "refractive_index": 2.12, "principal_refractive_indices": [2.101, 2.126, 2.133], "birefringence": 0.032, "reflectance_below_the_gap": 0.129, "electronic_polarisability_Å3_per_formula_unit": 11.3, "electronic_permittivity_tensor": [[4.45, 0, 0.06], [0, 4.52, 0], [0.06, 0, 4.51]], "born_charges_e": [{"site": "Li", "mean": 1.02, "tensor": [[1.08, -0.03, 0], [-0.05, 1.0, 0.02], [-0.01, 0, 0.99]]}, {"site": "Ca1", "mean": 2.34, "tensor": [[2.56, 0.15, -0.13], [0.19, 2.19, 0.12], [-0.09, 0.1, 2.28]]}, {"site": "Ca2", "mean": 2.23, "tensor": [[1.81, -0.03, -0.09], [0.05, 2.43, 0.11], [-0.07, 0.16, 2.44]]}, {"site": "Si", "mean": 2.43, "tensor": [[2.2, -0.67, 0.55], [-0.71, 2.52, 0.24], [0.49, -0.04, 2.56]]}, {"site": "N1", "mean": -2.7, "tensor": [[-2.53, 0.06, -0.48], [0.1, -2.64, 0.16], [-0.34, 0.13, -2.92]]}, {"site": "N2", "mean": -2.65, "tensor": [[-2.32, -0.33, 0.12], [-0.35, -3.12, 0.08], [-0.03, -0.08, -2.52]]}, {"site": "N3", "mean": -2.67, "tensor": [[-2.81, -0.4, 0.03], [-0.26, -2.38, -0.33], [0.05, -0.37, -2.82]]}]}, "structure": {"cell": {"a": 6.214, "b": 5.935, "c": 9.608, "beta": 95.21}, "sites": [["Li", "4e", 0.1698, 0.1365, 0.0861], ["Ca", "4e", 0.0863, 0.6913, 0.169], ["Ca", "4e", 0.4457, 0.1313, 0.8413], ["Si", "4e", 0.3469, 0.5989, 0.9246], ["N", "4e", 0.2362, 0.0254, 0.275], ["N", "4e", 0.2382, 0.6374, 0.4512], ["N", "4e", 0.3562, 0.069, 0.5797]], "relaxed_in": "r²SCAN", "starting_structure": "a calculated one from the Materials Cloud three-dimensional crystals database, as copied in the data set Massive Atomic Diversity"}, "ground_state": {"method": "r²SCAN", "program": "dft", "energy_above_hull_meV_per_atom": 49, "magnetic_order": "none"}, "notes_on_the_results": {"notes": ["Those differ slightly, which adds to the error of any difference between the runs, and can by itself fail a check.", "The field's k-mesh was a little too coarse. So HSE06's response is corrected by two thirds of the change that r²SCAN shows from that mesh to a converged one, since HSE06's electronic permittivity changed by about that share in our tests. Uncorrected, the mean electronic permittivity is 4.43."]}, "run_times": {"this_property": ["HSE06 single point (28 atoms, 8 k-points): 13 s on 16 vCPUs (AMD EPYC).", "HSE06 DFPT permittivity and Born charges with their ground state (28 atoms, 8 k-points): 10 min on 16 vCPUs (AMD EPYC).", "r²SCAN DFPT permittivity and Born charges with their ground state (28 atoms, 8 k-points): 58 s on 16 vCPUs (AMD EPYC).", "r²SCAN DFPT permittivity and Born charges with their ground state (28 atoms, 24 k-points, further k-points of its own for the field's response): 22 s on 16 vCPUs (AMD EPYC).", "Together these used 3.1 vCPU-hours."]}}